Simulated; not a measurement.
{"formula": "MgAu8Ga2", "space_group": "P-1", "property": "Bader charges", "method": {"name": "r²SCAN, with Bader's analysis of the density", "program": "our DFT code", "known_error": "In our tests on over 100 crystals, our DFT code's and VASP's mean charges of an element differed by 0.01 e in the median, and by about 0.3 e at most, in perchlorates, where our DFT code's match a calculation with all the electrons."}, "notes": ["Sites are numbered by element in the order of the structure's list, and are given only where an element's atoms differ by 0.05 e or more.", "A Bader charge is not an oxidation state: in a salt it's usually smaller, and in an alloy it also counts how the atoms share the space.", "Our own script averages the atoms' charges, and gives any maximum of the density on a bond between two like atoms of a non-metal or metalloid to those atoms.", "Electrons between the atoms, as in an electride, count as an atom's unless the density has a maximum there.", "The values leave out spin–orbit coupling."], "values": {"mean_charges_e": {"Mg": 1.65, "Au": -0.4, "Ga": 0.78}, "charges_of_unlike_sites_e": {"Au1": -0.4, "Au2": -0.42, "Au3": -0.42, "Au4": -0.36}, "mean_basin_volumes_Å3": {"Mg": 5.8, "Au": 20.6, "Ga": 11.9}}, "structure": {"cell": {"a": 4.847, "b": 6.128, "c": 7.423, "alpha": 108.75, "beta": 105.43, "gamma": 99.1}, "sites": [["Mg", "1a", 0, 0, 0], ["Au", "2i", 0.1838, 0.9658, 0.3803], ["Au", "2i", 0.2114, 0.4461, 0.339], ["Au", "2i", 0.2939, 0.6514, 0.0453], ["Au", "2i", 0.3737, 0.8595, 0.761], ["Ga", "2i", 0.267, 0.3772, 0.684]], "relaxed_in": "r²SCAN", "starting_structure": "a calculated one from the Alexandria database"}, "ground_state": {"method": "r²SCAN", "program": "our DFT code", "energy_above_hull_meV_per_atom": 19, "magnetic_order": "none"}, "run_times": {"this_property": ["Our DFT code, r²SCAN single point with Bader charges (11 atoms, 539 k-points): 47 s on 16 vCPUs (AMD EPYC)."]}}